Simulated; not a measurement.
{"material": "amorphous Si₈₁H₁₉ at 2.066 g/cm³", "family": "covalent amorphous films", "design": {"base": "Si", "second": "H", "second_percent": 19, "third": null, "third_percent": 0, "fourth": null, "fourth_percent": 0, "packing": 92}, "nominal_atomic_percent": {"H": 19.0, "Si": 81.0}, "method": "One cell of this glass, which learned potentials quenched from the melt and DFT then relaxed. One cell's values scatter about the glass's. Springs hindered gas molecules from forming while it was hot, and where there is Si they also hinder any O from bonding to C or H. The density is an input. So fast a quench leaves far more dangling bonds than a real film has, and the composition may really crystallise or unmix. VASP then calculated the cells in r²SCAN+rVV10 at one k-point, without spin. A cell counts as relaxed if no force is over 0.15 eV/Å. A learned potential proposes how the ions follow a strain or a field, and directions in which it slides are pinned. That can leave one cell's modulus a fifth too high. The moduli are Voigt's averages, an upper bound. Neighbours are counted within 0.4 Å of the sum of their covalent radii but not across four-membered rings, and their means are over the atoms other than hydrogen. The mean bond length averages each kind of bond's median, and leaves out bonds to hydrogen. The formation energy is from the elements' crystals and molecules, whose runs had their own cutoff and k-meshes, with no correction. The electrons' responses are plain r²SCAN's. The spectrum is of independent electrons on a finer mesh, with the empty bands raised by HSE06's shift. The index is at 633 nm, from ε∞ in a finite field, with that spectrum's dispersion. A defect's absorption can pull a cell's index below √ε∞.", "check_against_measurements": {"summary": "Against measurements on deposited films, at their measured densities, this method's mean error, and its root-mean-square error in a change, were: Young's modulus 15% high and 31% (9 cases, and 4 with no value); index 31% high and 76% (10 cases, and 7 with no value); dielectric constant κ 4% low and 23% (13 cases, and 1 with no value). Over amorphous materials of all sorts, they were 1% high and 2% for 50 bond lengths, and 1% high and 13% for 53 coordination numbers. The index did no better than predicting no change. No formation energy or thermal conductivity was compared.", "properties": {"Young's modulus": {"bar": "missed, with an error in a change of 31%, against a bar of 22% and 143% for predicting no change", "least_change_taken_as_resolved": "37%"}, "dielectric constant κ": {"bar": "missed, with an error in a change of 23%, against a bar of 15% and 40% for predicting no change", "least_change_taken_as_resolved": "27%"}, "mean bond length": {"bar": "missed, with an error in a change of 2.7% among films, against a bar of 2% and 22% for predicting no change", "least_change_taken_as_resolved": "4%"}, "mean coordination number": {"bar": "missed, with an error in a change of 13% (15% among films), against a bar of 10% and 69% for predicting no change", "least_change_taken_as_resolved": "17%"}}, "failed": {"refractive index": "an error in a change of 76%, against a bar of 3.5% and 18% for predicting no change"}}, "atoms_in_the_cell": {"H": 22, "Si": 94}, "density_g_per_cm3": 2.066, "youngs_modulus_gpa": 79.944, "mean_coordination": 3.957, "mean_bond_length_angstrom": 2.347, "formation_energy_ev_per_atom": 0.242, "pressure_gpa": 0.711, "bulk_modulus_gpa": 51.955, "shear_modulus_gpa": 32.144, "failures": [], "structure_from_the_learned_potential": {"cubic_cell_side_angstrom": 12.886, "positions_angstrom": {"H": [[11.014, 6.129, 11.505], [7.62, 5.696, 0.129], [7.01, 4.008, 1.681], [3.04, 1.039, 2.132], [9.716, 4.301, 3.664], [10.525, 12.374, 9.957], [8.861, 3.302, 0.52], [9.396, 6.674, 1.446], [7.189, 6.954, 7.323], [10.985, 4.126, 0.396], [0.163, 5.475, 5.597], [6.587, 8.82, 1.267], [8.434, 3.658, 9.743], [7.223, 7.159, 11.502], [11.359, 6.552, 9.016], [10.369, 3.03, 9.053], [9.144, 8.494, 4.697], [8.332, 8.538, 6.605], [8.785, 9.053, 0.823], [10.617, 8.27, 10.964], [7.41, 6.582, 2.93], [10.625, 5.884, 5.035]], "Si": [[1.084, 6.108, 10.565], [9.971, 12.494, 5.096], [0.223, 5.398, 2.808], [7.653, 0.558, 9.4], [9.345, 11.238, 3.249], [4.684, 5.843, 1.509], [12.123, 0.523, 5.284], [1.769, 3.212, 6.908], [1.077, 12.221, 1.674], [6.534, 11.221, 6.841], [8.871, 2.054, 12.592], [1.071, 10.132, 10.164], [3.013, 7.834, 4.951], [5.103, 1.416, 12.695], [7.092, 11.421, 12.559], [6.721, 8.024, 10.399], [12.318, 6.365, 12.195], [3.237, 7.462, 0.677], [3.556, 0.141, 11.394], [6.513, 4.782, 0.505], [3.292, 5.5, 4.986], [6.986, 11.374, 3.057], [5.139, 8.356, 4.369], [2.022, 3.98, 10.699], [1.479, 3.198, 12.839], [7.193, 0.697, 0.567], [10.048, 11.168, 7.043], [2.841, 5.228, 7.224], [8.203, 9.717, 9.684], [1.238, 7.337, 1.931], [3.168, 12.098, 8.195], [10.827, 1.93, 8.164], [1.925, 2.158, 4.717], [6.771, 11.484, 10.266], [8.108, 2.473, 6.517], [10.183, 9.696, 10.948], [7.079, 0.839, 2.93], [12.168, 10.918, 11.408], [12.152, 8.755, 4.669], [10.459, 7.441, 2.154], [4.914, 5.095, 8.336], [3.647, 1.228, 9.159], [8.263, 9.802, 7.378], [12.035, 9.866, 6.756], [0.563, 8.673, 8.245], [5.958, 10.171, 1.243], [12.383, 0.391, 11.584], [10.343, 2.97, 3.905], [4.427, 8.723, 10.563], [11.792, 2.301, 2.156], [3.206, 10.571, 11.454], [12.392, 10.571, 0.811], [4.242, 4.715, 10.551], [3.038, 4.08, 1.543], [4.897, 1.677, 7.159], [11.516, 6.543, 4.043], [9.796, 12.814, 8.734], [12.259, 8.151, 0.83], [1.403, 8.912, 3.613], [11.464, 2.767, 6.059], [1.682, 2.407, 9.062], [0.873, 12.012, 8.759], [12.781, 6.409, 8.562], [3.84, 11.725, 4.38], [6.929, 0.594, 7.228], [7.797, 2.6, 10.573], [5.837, 3.38, 11.644], [2.562, 10.766, 2.655], [1.997, 4.199, 3.613], [2.576, 8.85, 6.992], [0.385, 0.927, 3.324], [6.013, 6.42, 3.44], [9.066, 10.265, 0.0], [3.665, 9.8, 0.826], [5.451, 4.504, 4.685], [8.69, 1.487, 4.5], [12.853, 4.671, 6.844], [10.837, 0.961, 0.409], [10.397, 11.671, 1.244], [6.115, 7.066, 8.346], [5.117, 10.925, 8.665], [12.714, 1.121, 9.405], [6.058, 3.72, 6.815], [4.508, 8.732, 8.257], [0.411, 11.77, 6.482], [3.25, 6.828, 11.277], [10.041, 9.102, 3.665], [12.416, 4.317, 0.811], [4.01, 1.124, 5.012], [5.776, 10.517, 4.787], [4.063, 2.064, 1.761], [5.402, 2.33, 3.598], [2.589, 11.097, 6.191], [1.564, 0.758, 12.645]]}}, "structure_relaxed_by_dft": {"cubic_cell_side_angstrom": 12.886, "positions_angstrom": {"H": [[10.967, 6.134, 11.515], [7.632, 5.605, 0.108], [6.957, 3.931, 1.685], [3.021, 1.023, 2.198], [9.604, 4.319, 3.606], [10.56, 12.39, 9.959], [8.877, 3.319, 0.527], [9.37, 6.741, 1.334], [7.2, 6.937, 7.322], [11.064, 4.006, 0.365], [0.178, 5.496, 5.59], [6.619, 8.757, 1.118], [8.341, 3.654, 9.707], [7.267, 7.13, 11.537], [11.389, 6.587, 8.967], [10.386, 3.047, 9.057], [9.11, 8.544, 4.687], [8.447, 8.506, 6.667], [8.834, 9.153, 0.917], [10.595, 8.256, 11.078], [7.428, 6.52, 2.886], [10.563, 5.867, 5.023]], "Si": [[1.084, 6.11, 10.545], [9.998, 12.484, 5.087], [0.195, 5.344, 2.856], [7.686, 0.51, 9.444], [9.34, 11.273, 3.22], [4.697, 5.808, 1.519], [12.13, 0.564, 5.257], [1.769, 3.32, 6.957], [1.112, 12.23, 1.662], [6.556, 11.135, 6.853], [8.867, 2.078, 12.58], [1.076, 10.152, 10.109], [3.055, 7.893, 4.867], [5.085, 1.375, 12.746], [7.006, 11.393, 12.627], [6.73, 7.998, 10.451], [12.286, 6.416, 12.163], [3.207, 7.416, 0.716], [3.563, 0.098, 11.403], [6.497, 4.727, 0.502], [3.273, 5.569, 5.036], [6.979, 11.377, 3.092], [5.018, 8.533, 3.794], [2.002, 3.982, 10.723], [1.51, 3.194, 12.872], [7.207, 0.688, 0.574], [10.071, 11.181, 7.053], [2.86, 5.339, 7.296], [8.218, 9.696, 9.729], [1.225, 7.307, 1.986], [3.237, 12.126, 8.178], [10.844, 1.948, 8.156], [1.94, 2.187, 4.823], [6.788, 11.458, 10.318], [7.864, 2.375, 6.407], [10.185, 9.689, 11.004], [7.072, 0.832, 2.925], [12.186, 10.898, 11.401], [12.103, 8.731, 4.669], [10.401, 7.459, 2.139], [4.911, 5.118, 8.388], [3.657, 1.241, 9.216], [8.315, 9.77, 7.427], [12.055, 9.876, 6.738], [0.619, 8.673, 8.184], [5.906, 10.053, 1.345], [12.392, 0.381, 11.554], [10.301, 3.037, 3.919], [4.431, 8.683, 10.585], [11.748, 2.313, 2.193], [3.171, 10.531, 11.439], [12.412, 10.578, 0.816], [4.23, 4.705, 10.592], [3.062, 4.052, 1.601], [4.915, 1.652, 7.207], [11.443, 6.514, 4.014], [9.827, 12.827, 8.733], [12.265, 8.155, 0.879], [1.357, 8.925, 3.644], [11.446, 2.788, 6.03], [1.689, 2.432, 9.07], [0.919, 12.037, 8.702], [12.815, 6.41, 8.513], [3.899, 11.724, 4.355], [6.916, 0.49, 7.298], [7.768, 2.578, 10.564], [5.796, 3.324, 11.653], [2.566, 10.753, 2.668], [2.015, 4.212, 3.666], [2.644, 8.881, 6.937], [0.431, 0.981, 3.304], [6.031, 6.445, 3.425], [9.044, 10.335, 0.028], [3.628, 9.767, 0.832], [5.424, 4.565, 4.674], [8.722, 1.451, 4.435], [12.794, 4.66, 6.802], [10.848, 0.998, 0.364], [10.429, 11.726, 1.247], [6.151, 7.069, 8.372], [5.144, 10.918, 8.712], [12.741, 1.132, 9.379], [5.989, 3.754, 6.801], [4.521, 8.722, 8.278], [0.43, 11.78, 6.414], [3.241, 6.804, 11.314], [10.013, 9.133, 3.646], [12.475, 4.406, 0.719], [4.029, 1.115, 5.034], [5.795, 10.457, 4.805], [4.073, 2.027, 1.835], [5.438, 2.352, 3.661], [2.635, 11.144, 6.172], [1.568, 0.758, 12.63]]}}, "run_times": ["melt and quenches on learned NEPs in LAMMPS, and an anneal on PET-MAD-S 1.6, 6 runs (115 to 116 atoms): 2,136 to 4,852 s each on 4 vCPUs (AMD EPYC, Intel Xeon).", "r²SCAN+rVV10 relaxation in VASP, 6 runs (115 to 116 atoms): 225 to 1,155 s each on 16 vCPUs (AMD EPYC, Intel Xeon).", "r²SCAN response to a field in VASP, with no result: 8,788 s on 16 vCPUs (AMD EPYC).", "r²SCAN+rVV10 elastic constants in VASP, 6 runs (115 to 116 atoms): 396 to 1,229 s each on 16 vCPUs (AMD EPYC, Intel Xeon).", "HSE06 levels in VASP, 4 runs (115 to 116 atoms): 62 to 113 s each on 16 vCPUs (AMD EPYC, Intel Xeon).", "r²SCAN optical spectrum in VASP, 4 runs (115 to 116 atoms): 202 to 473 s each on 16 vCPUs (AMD EPYC, Intel Xeon).", "r²SCAN response to a field in VASP, 3 runs (115 to 116 atoms): 523 to 1,425 s each on 16 vCPUs (AMD EPYC, Intel Xeon).", "r²SCAN+rVV10 force constants in VASP, 3 runs (115 to 116 atoms): 369 to 799 s each on 16 vCPUs (AMD EPYC, Intel Xeon)."]}